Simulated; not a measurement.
{"formula": "Zn2Ge3O8", "space_group": "P4_332", "property": "infrared spectrum", "method": {"name": "r²SCAN, from the harmonic vibrations at Γ and the Born charges", "program": "dft", "known_error": "In our tests of r²SCAN on 200 measured infrared and Raman lines of 41 crystals, half of the frequencies were within 1.6% and nine in ten within 7%, soft ones worst, but no intensity was compared with a measurement."}, "notes": ["The lines are at their harmonic, transverse frequencies. Stability away from Γ wasn't calculated. Only some are described one by one, mostly the strongest. Intensities are areas, averaged over directions and for a mole of the formula as it's written. A relative one has the largest as 100, and is null where symmetry forbids the line. Only the main shares of the kinetic energy are given. A line with no motion named may still stretch bonds.", "The remaining notes are on the crystal's structure and ground state.", "The gap in r²SCAN is typically 20 to 30% too narrow, by our tests."], "caution": "Some of these results are doubtful; see the notes after them.", "structure": {"cell": {"a": 8.217}, "sites": [["Zn", "8c", 0.0027, 0.0027, 0.0027], ["Ge", "12d", 0.125, 0.3714, 0.8786], ["O", "8c", 0.3877, 0.3877, 0.3877], ["O", "24e", 0.0986, 0.1394, 0.3959]], "relaxed_in": "r²SCAN", "starting_structure": "a calculated one from the Materials Project"}, "values": {"infrared_active_lines": 19, "strongest_line_cm-1": 539, "its_intensity_km_per_mol": 2400, "total_intensity_km_per_mol": 8381, "highest_polar_longitudinal_frequency_cm-1": 778, "lines": [{"frequency_cm-1": 113, "symmetry": "A1", "relative_intensity": null, "raman_active": true, "kinetic_energy": "Zn 56%, Ge 33%"}, {"frequency_cm-1": 207, "symmetry": "T1", "relative_intensity": 11, "raman_active": false, "kinetic_energy": "Zn 50%, O 28%, Ge 22%"}, {"frequency_cm-1": 324, "symmetry": "T1", "relative_intensity": 34, "raman_active": false, "kinetic_energy": "O 75%, Ge 18%"}, {"frequency_cm-1": 340, "symmetry": "T1", "relative_intensity": 33, "raman_active": false, "kinetic_energy": "Ge 63%, O 32%"}, {"frequency_cm-1": 392, "symmetry": "T1", "relative_intensity": 7, "raman_active": false, "kinetic_energy": "O 61%, Ge 29%"}, {"frequency_cm-1": 429, "symmetry": "T1", "relative_intensity": 48, "raman_active": false, "kinetic_energy": "O 86%", "motion": "stretches Ge–O"}, {"frequency_cm-1": 539, "symmetry": "T1", "relative_intensity": 100, "raman_active": false, "kinetic_energy": "O 88%", "motion": "stretches Ge–O"}, {"frequency_cm-1": 564, "symmetry": "T1", "relative_intensity": 84, "raman_active": false, "kinetic_energy": "O 84%", "motion": "stretches Ge–O"}, {"frequency_cm-1": 730, "symmetry": "T1", "relative_intensity": 15, "raman_active": false, "kinetic_energy": "O 92%", "motion": "stretches Ge–O and Zn–O"}, {"frequency_cm-1": 774, "symmetry": "A2", "relative_intensity": null, "raman_active": false, "kinetic_energy": "O 98%", "motion": "stretches Ge–O and Zn–O"}], "all_absorbing_lines_cm-1": [126, 164, 170, 202, 207, 252, 291, 324, 340, 392, 429, 439, 539, 564, 583, 618, 701, 730, 767], "their_relative_intensities": [0, 0, 1, 0, 11, 5, 3, 34, 33, 7, 48, 1, 100, 84, 4, 1, 0, 15, 2]}, "ground_state": {"method": "r²SCAN", "program": "dft", "energy_above_hull_meV_per_atom": 5, "magnetic_order": "none"}, "notes_on_the_results": {"notes": ["By symmetry, the optical modes are 6A1 + 13E + 19T2, seen in Raman spectra alone; 19T1, seen in infrared spectra alone; and 7A2, seen in neither.", "The second strongest line, at 564 cm⁻¹, is 84% as strong as the strongest, so a small error could make them change places.", "The Born charges, as means over directions and each element's atoms, are 2.26 for Zn, 3.82 for Ge and −2.00 for O. A flat surface's strongest phonon polariton, at which the permittivity is −1, lies at 669 cm⁻¹."]}, "run_times": {"this_property": ["r²SCAN DFPT Γ-point phonons, permittivity and Born charges with their ground state (52 atoms, 3×3×3 k-mesh, 4×4×4 k-mesh for the field's response in a reduced basis): 14 min on 16 vCPUs (AMD EPYC)."]}}